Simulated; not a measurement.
{"formula": "ScZr2GaC", "space_group": "P4/mmm", "property": "Bader charges", "method": {"name": "r²SCAN, with Bader's analysis of the density", "program": "our DFT code", "known_error": "In our tests on over 100 crystals, our DFT code's and VASP's mean charges of an element differed by 0.01 e in the median, and by about 0.3 e at most, in perchlorates, where our DFT code's match a calculation with all the electrons."}, "notes": ["A Bader charge is not an oxidation state: in a salt it's usually smaller, and in an alloy it also counts how the atoms share the space.", "Our own script averages the atoms' charges, and gives any maximum of the density on a bond between two like atoms of a non-metal or metalloid to those atoms.", "Electrons between the atoms, as in an electride, count as an atom's unless the density has a maximum there."], "structure": {"cell": {"a": 4.507, "c": 4.429}, "sites": [["Sc", "1a", 0, 0, 0], ["Zr", "2e", 0, 0.5, 0.5], ["Ga", "1c", 0.5, 0.5, 0], ["C", "1b", 0, 0, 0.5]], "relaxed_in": "r²SCAN", "starting_structure": "a calculated one from the Alexandria database"}, "values": {"mean_charges_e": {"Sc": 1.5, "Zr": 1.37, "Ga": -1.86, "C": -2.38}, "mean_basin_volumes_Å3": {"Sc": 11.4, "Zr": 16.3, "Ga": 30.7, "C": 15.3}}, "ground_state": {"method": "r²SCAN", "program": "our DFT code", "energy_above_hull_meV_per_atom": 97, "magnetic_order": "none"}, "run_times": {"this_property": ["Our DFT code, r²SCAN single point with Bader charges (5 atoms, 972 k-points): 18 s on 4 vCPUs (Intel Xeon)."]}}